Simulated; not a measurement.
{"formula": "Y2B3C2", "space_group": "Cmmm", "property": "plasma frequency and Fermi velocity", "method": {"name": "r²SCAN", "program": "The DFT code and BoltzTraP2 26.3.1", "known_error": "In our tests on 28 metals, its plasma frequencies missed the measured ones by 13% in the median and were mostly too high, most of all in the magnets Fe and FeSn, at 1.7 and 2.6 times the measured."}, "notes": ["BoltzTraP2 interpolated the bands from 384 irreducible k-points. The sums over the Fermi surface are at 300 K, without spin–orbit coupling. The plasma frequency is Drude's, unscreened. All electrons are taken to have one mean free path λ, which isn't calculated. Correlations that make electrons heavier are left out."], "structure": {"cell": {"a": 3.394, "b": 13.7, "c": 3.643}, "sites": [["Y", "4i", 0, 0.1361, 0], ["B", "2c", 0.5, 0, 0.5], ["B", "4j", 0, 0.2829, 0.5], ["C", "4j", 0, 0.3953, 0.5]], "relaxed_in": "r²SCAN", "starting_structure": "a measured one from the Crystallography Open Database"}, "values": {"plasma_frequency_eV": 4.69, "rms_fermi_velocity_1e5_m_per_s": 5.85, "resistivity_times_mean_free_path_1e-16_ohm_m2": 13.8, "lowest_plasma_frequency_eV": 4.07, "highest_plasma_frequency_eV": 5.46, "resistivity_times_mean_free_path_along_best_axis_1e-16_ohm_m2": 10.3, "resistivity_times_mean_free_path_along_worst_axis_1e-16_ohm_m2": 17.5}, "ground_state": {"method": "r²SCAN", "program": "dft", "energy_above_hull_meV_per_atom": 3, "magnetic_order": "none"}, "notes_on_the_results": {"notes": ["The plasma frequency is 5.46 eV along b, 4.42 along a and 4.07 along c, with a root mean square of 4.69.", "The resistivity times λ is 10.3 × 10⁻¹⁶ Ω m² along b, 15.8 along a and 17.5 along c, with a harmonic mean of 13.8."]}, "run_times": {"this_property": ["r²SCAN single point with band energies (7 atoms, 540 k-points, bands at 190 k-points): 7 s on 4 vCPUs (AMD EPYC).", "r²SCAN single point with band energies, 2 runs (7 atoms, 540 k-points): 3 s (bands at 384 k-points) and 4 s (bands at 320 k-points) on 16 vCPUs (AMD EPYC).", "BoltzTraP2, band interpolation and Boltzmann transport, 2 runs (7 atoms, 3 bands): 6 s (190 irreducible k-points) and 6 s (384 irreducible k-points) on 4 vCPUs (AMD EPYC).", "Together these used 3.1 vCPU-minutes."]}}